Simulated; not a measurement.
{"formula": "SrGaIrO5", "space_group": "C2/c", "property": "relaxed structure and formation energy", "method": {"name": "r²SCAN", "program": "Our DFT code, and our DFT code for spin–orbit coupling, in r²SCAN's locally collinear form", "known_error": "On oxides and halides in our tests, it missed measured formation enthalpies by 0.07 eV per atom and volumes by 1% on average. Its competing phases and elements may have used any of our builds. Put on one zero, their energies agreed within 0.13 meV per atom in nine of ten, but about one magnetic run in fifty ended in another state."}, "notes": ["The values with spin–orbit coupling rest on a further run, with no atom moved and the spins started along c. All the others leave it out. In our tests on six compounds, our DFT code and VASP differed by 0.01 eV per atom on average in the coupling's effect on the formation energy.", "The hull is built from a list of measured and predicted phases of these elements, in the same method. Most of those were relaxed by a learned potential and then loosely by DFT, which in a few left the potential's cell as it was.", "In our tests the cohesive energies of 22 transition metals missed by 0.4 eV per atom on average, and a compound carries its elements' errors in proportion.", "A label such as O1 counts that element's sites, in the structure's order.", "Our list of phases has no other structure of this formula, so none was compared.", "Its gap is called direct or indirect in the zone of the magnetic cell, which is twice as large as the crystal's primitive cell and folds its bands.", "The magnetic orders were compared without spin–orbit coupling, which is strong on Ir, and can change which is lowest.", "r²SCAN can choose the wrong magnetic order, or give one to a crystal that really has none."], "caution": "Some of these results are doubtful; see the notes after them.", "structure": {"cell": {"a": 6.779, "b": 9.277, "c": 7.281, "beta": 114.58}, "sites": [["Sr", "4e", 0, 0.3346, 0.25], ["Ga", "4e", 0, 0.6942, 0.25], ["Ir", "4a", 0, 0, 0], ["O", "4e", 0, 0.0705, 0.25], ["O", "8f", 0.0989, 0.2014, 0.5936], ["O", "8f", 0.2012, 0.4377, 0.9216]], "relaxed_in": "r²SCAN", "before_relaxation": {"source": "a calculated one from the Alexandria database", "space_group": "C2/c", "cell": {"a": 6.886, "b": 9.368, "c": 7.344, "beta": 114.6}, "sites": [["Sr", "4e", 0, 0.335, 0.25], ["Ga", "4e", 0, 0.6941, 0.25], ["Ir", "4a", 0, 0, 0], ["O", "4e", 0, 0.0621, 0.25], ["O", "8f", 0.1004, 0.2015, 0.5937], ["O", "8f", 0.1976, 0.4385, 0.9213]]}}, "values": {"formation_energy_eV_per_atom": -1.851, "energy_above_hull_meV_per_atom": 27, "cohesive_energy_eV_per_atom": 5.1, "band_gap_eV": 0.3, "gap_is_direct": true, "least_direct_gap_eV": 0.3, "density_g_per_cm3": 6.85, "volume_Å3_per_atom": 13.01, "magnetic_order": "antiferromagnetic", "kind_of_order_is_decided_in_this_method": true, "net_moment_μB_per_formula_unit": 0.0, "formation_energy_with_spin_orbit_eV_per_atom": -1.87, "band_gap_with_spin_orbit_eV": 0.3, "dimensions_of_bonding": 3, "is_polar": false, "nearest_neighbours_Å": {"Ga–O": 1.82, "Ir–O": 1.93, "Sr–O": 2.45}, "neighbours": {"Sr": "9 O (7 at 2.45 to 2.62 and 2 at 3.35 Å) and 1 Ga at 3.34 Å [2 more O at 3.76 Å]", "Ga": "4 O (2 at 1.82 and 2 at 1.87 Å) [GaO₄ tetrahedron, angles 98 to 116°]", "Ir": "6 O (2 at 1.93, 2 at 1.95 and 2 at 2.01 Å) [IrO₆ octahedron, angles 83 to 97°]", "O1": "2 Ir at 1.93 Å (140° apart) and 1 Sr at 2.45 Å", "O2": "1 Ga at 1.82 Å, 1 Ir at 2.01 Å (Ga–O–Ir 123°) and 2 Sr at 2.50 and 2.62 Å", "O3": "1 Ga at 1.87 Å, 1 Ir at 1.95 Å (Ga–O–Ir 140°) and 2 Sr at 2.54 and 3.35 Å"}, "shortest_distances_of_other_pairs_Å": {"Ga–Ir": 3.37, "Sr–Ir": 3.47, "Ir–Ir": 3.64, "Ga–Ga": 3.94}, "lowest_mixture_of_other_formulas": [{"formula": "Sr4Ir6O19", "space_group": "I23", "share_of_atoms": 0.604, "formation_energy_eV_per_atom": -1.56, "structure_is_from": "Alexandria"}, {"formula": "SrGa2O4", "space_group": "P2_1/c", "share_of_atoms": 0.263, "formation_energy_eV_per_atom": -2.46, "structure_is_from": "the Materials Project"}, {"formula": "SrGa12O19", "space_group": "P6_3mc", "share_of_atoms": 0.133, "formation_energy_eV_per_atom": -2.172, "structure_is_from": "the Materials Project"}], "energy_above_that_mixture_meV_per_atom": 27}, "notes_on_the_results": {"notes": ["DFT reaches this structure both by itself and after a learned potential has taken the relaxation's first steps. No distortion of lower symmetry was looked for, except any that an order of spins or orbitals brings, so the crystal may be unstable against one.", "In a separate calculation of its elastic constants at 0 K, a strain lowered the structure's energy, so it came out mechanically unstable. These values are for it undistorted.", "Through its 9 O, Sr shares edges with 4 Sr, 3 Ga and 4 Ir, and corners with 2 Ga and 2 Ir. Through its 4 O, Ga shares edges with 3 Sr, and corners with 2 Sr and 4 Ir. Through its 6 O, Ir shares edges with 4 Sr, and corners with 2 Sr, 4 Ga and 2 Ir (Ir–O–Ir 140°).", "The formation energy is relative to fcc Sr (ferromagnetic in r²SCAN, unlike the real metal; the moments lower that metal by about 8 meV per Sr atom), α-Ga, fcc Ir and O₂ molecules.", "Against the structure on which the magnetic orders were first compared, the lowest one's relaxation shifts atoms by up to 0.10 Å.", "Spin–orbit coupling changes the gap by at most a third, and on average narrows the direct gaps by under a third of the least one, so the bands are taken not to be inverted by it.", "Without a U, the gap in r²SCAN of a compound with moments on an open d shell can be several times too narrow.", "By the formula's charges, its Ir has four 5d electrons, and in an octahedron spin–orbit coupling usually leaves such an ion with no moment (J = 0). So the real crystal may well have no moments on Ir, and no order of them. In our tests K₂OsBr₆ and Ba₂YIrO₆ kept their moments even with the coupling, though both are really non-magnetic (Warzanowski et al., doi:10.1103/PhysRevB.108.125120, 2023; and Hammerath et al., arXiv:1707.06027, 2017).", "The two runs' gaps are 0.30 eV with the coupling and 0.31 eV without it. The gap with the coupling is given as it stands, so its difference from the ground state's own gap includes the change of PAW data. The spins' common axis was held where it started, and another may be lower in energy.", "With spin–orbit coupling, Ir's spin density can point many ways within each atom, and r²SCAN has no unique form for that. The run with it takes the locally collinear form, which follows the spin's direction at each point. The gap and Ir's spin can depend strongly on that choice, and on the code. The projected form, which is our DFT code's default and takes only the spin along one axis, tends to give narrower gaps, and the multicollinear form wider ones. None is known to be the most accurate. We haven't tested this form's energies or densities of states against another code."]}, "run_times": {"relaxation_and_ground_state": ["The learned potential PET-MAD, first guess at the structure, which DFT may not use (16 atoms): 18 s on 4 vCPUs (AMD EPYC).", "Our DFT code, r²SCAN single point, 3 runs (16 atoms): from 13 s (150 k-points, light settings) to 17 s (45 k-points, spin-polarised) on 4 vCPUs (AMD EPYC), summing to 45 s.", "Our DFT code, r²SCAN single point, 18 runs (spin-polarised): from 9 s (16 atoms, 144 k-points, light settings) to 87 s (32 atoms, 240 k-points) on 16 vCPUs (AMD EPYC), summing to 9.5 min.", "Our DFT code, r²SCAN relaxation, 8 runs (spin-polarised): from 16 s (16 atoms, 84 k-points, 5 steps) to 2.4 min (32 atoms, 105 k-points, 15 steps) on 16 vCPUs (AMD EPYC), summing to 9.9 min.", "Our DFT code, r²SCAN single point (16 atoms, 48 k-points, spin-polarised): 15 s on 4 vCPUs (AMD EPYC).", "Our DFT code, r²SCAN single point (16 atoms, 504 k-points, spin-polarised): 30 s on 16 vCPUs (AMD EPYC).", "Our DFT code, r²SCAN relaxation, 2 runs (16 atoms, spin-polarised): 39 s (175 k-points, 8 steps) and 53 s (504 k-points, 5 steps) on 16 vCPUs (AMD EPYC).", "Our DFT code, r²SCAN single point with band energies, 3 runs (32 atoms, 96 k-points, spin-polarised): from 34 s (bands at 10 k-points) to 75 s (bands at 124 k-points) on 16 vCPUs (AMD EPYC), summing to 2.6 min.", "Our DFT code, r²SCAN single point with band energies (32 atoms, 45 k-points, bands at 14 k-points, spin-polarised): 65 s on 16 vCPUs (Intel Xeon).", "Our DFT code, r²SCAN+SOC single point with band energies (32 atoms, 45 k-points, bands at 14 k-points, with a search for the band edges over many further k-points): 6.1 min on 16 vCPUs (Intel Xeon).", "Together these used 8.4 vCPU-hours."]}}